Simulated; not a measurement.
{"formula": "Tb5S7", "space_group": "C2/m", "property": "plasma frequency and Fermi velocity", "method": {"name": "r²SCAN", "program": "Our DFT code and BoltzTraP2 26.3.1", "known_error": "In our tests on 28 metals, its plasma frequencies missed the measured ones by 13% in the median and were mostly too high, most of all in the magnets Fe and FeSn, at 1.7 and 2.6 times the measured."}, "notes": ["BoltzTraP2 interpolated the bands from 574 irreducible k-points. The sums over the Fermi surface are at 300 K, without spin–orbit coupling. The plasma frequency is Drude's, unscreened. All electrons are taken to have one mean free path λ, which isn't calculated. Correlations that make electrons heavier are left out.", "The remaining notes are on the crystal's structure and ground state.", "Tb is calculated as trivalent, with its 4f electrons held in the core, so their moment and levels are left out. Its PAW file is pslibrary's, regenerated with an added f projector that was set by agreement with VASP."], "structure": {"cell": {"a": 12.893, "b": 3.821, "c": 11.633, "beta": 104.68}, "sites": [["Tb", "2a", 0, 0, 0], ["Tb", "4i", 0.1118, 0, 0.4213], ["Tb", "4i", 0.3003, 0, 0.1882], ["S", "2d", 0, 0.5, 0.5], ["S", "4i", 0.0417, 0, 0.785], ["S", "4i", 0.2592, 0, 0.6475], ["S", "4i", 0.3409, 0, 0.9488]], "relaxed_in": "r²SCAN", "starting_structure": "a calculated one from the Materials Project"}, "values": {"plasma_frequency_eV": 2.19, "rms_fermi_velocity_1e5_m_per_s": 6.15, "resistivity_times_mean_free_path_1e-16_ohm_m2": 64.6, "lowest_plasma_frequency_eV": 0.97, "highest_plasma_frequency_eV": 3.33, "resistivity_times_mean_free_path_along_best_axis_1e-16_ohm_m2": 28.8, "resistivity_times_mean_free_path_along_worst_axis_1e-16_ohm_m2": 285}, "ground_state": {"method": "r²SCAN", "program": "our DFT code", "energy_above_hull_meV_per_atom": 0, "magnetic_order_without_4f_moments": "none"}, "notes_on_the_results": {"notes": ["The plasma frequency is 3.33 eV along b, 1.53 at 10° from a and 0.97 at 10° from the normal to the ab plane, with a root mean square of 2.19. On their own k-mesh, these sums have 0.11 states per eV and atom at the Fermi level.", "The resistivity times λ is 28.8 × 10⁻¹⁶ Ω m² along b, 121 at 8° from a and 285 at 8° from the normal to the ab plane, with a harmonic mean of 64.6."]}, "run_times": {"this_property": ["Our DFT code, r²SCAN single point with band energies, 5 runs (12 atoms, 160 k-points): from 12 s (bands at 82 k-points) to 24 s (bands at 574 k-points) on 16 vCPUs (AMD EPYC), summing to 81 s.", "BoltzTraP2, band interpolation and Boltzmann transport, 3 runs (12 atoms, 3 bands): from 2 s (216 irreducible k-points) to 3 s (574 irreducible k-points) on 4 vCPUs (AMD EPYC), summing to 8 s.", "Together these used 22 vCPU-minutes."]}}